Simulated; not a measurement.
{"formula": "SrCuBi", "space_group": "P-6m2", "property": "band gap", "method": {"name": "HSE06, without phonons or spin–orbit coupling, but for the values that name the coupling", "program": "dft", "known_error": "In our tests HSE06 closed several narrow gaps, of up to 0.3 eV, and an optical one of 0.75 eV. A zero can also be false where the real crystal has a lower symmetry."}, "caution": "The crystal's structure or ground state is in some doubt; see the notes after the results.", "structure": {"cell": {"a": 4.557, "c": 4.6}, "sites": [["Sr", "1a", 0, 0, 0], ["Cu", "1d", "1/3", "2/3", 0.5], ["Bi", "1f", "2/3", "1/3", 0.5]], "relaxed_in": "r²SCAN+rVV10", "starting_structure": "a calculated one from the Alexandria database"}, "values": {"band_gap_eV": 0.0, "band_gap_with_spin_orbit_eV": 0.0}, "ground_state": {"method": "r²SCAN+rVV10", "program": "dft", "energy_above_hull_meV_per_atom": 81, "band_gap_eV": 0.0, "band_gap_with_spin_orbit_eV": 0.0, "magnetic_order": "none"}, "notes_on_the_results": {"notes": ["The valence and conduction bands overlap, by at least 0.43 eV.", "When HSE06 is made self-consistent with spin–orbit coupling, any gap is still under 0.05 eV.", "The remaining notes are on the crystal's structure and ground state.", "Another structure of this formula, one from the Materials Project in space group P6_3/mmc, lies 41 meV per atom below the crystal."]}, "run_times": {"this_property": ["HSE06 single point (3 atoms, 6×6×6 k-mesh): 9 s on 16 vCPUs (Intel Xeon).", "HSE06+SOC single point (3 atoms, 6×6×6 k-mesh): 36 s on 16 vCPUs (Intel Xeon).", "Together these used 12 vCPU-minutes."]}}